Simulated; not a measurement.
{"film": "amorphous In₂O₃", "defect": "one H in an oxygen vacancy", "method": "Plane-wave PAW DFT in VASP 6.6.1, with the potentials In_d, Ga_d_GW, Zn, O and H, at 450 eV, in a periodic amorphous cell of about 72 metal atoms, made self-consistent at the one k-point (¼, ¼, ¼). Each run begins with a rough one in PBEsol, which in a charged cell gives a BRMIX warning, as it starts from neutral atoms. Every run is a single point at a structure that r²SCAN relaxed in our DFT code, in a cell that a learned potential had quenched. A defect's structure is a minimum from a search about one site. It needn't be the lowest there, nor its charge the stable one. The cell has one defect for about 100 O, and a uniform background cancels any charge. Its O are matched to the perfect film's by the least movement, which also names any vacant site, and a distance from the defect is from the nearest of that site and its H. r²SCAN and LAK are meta-GGAs, and HSE06 is a screened hybrid. A shift is a core electron's binding energy, as XPS sees it, less its element's mean in the perfect cell. An initial-state shift has no hole, and is that of the depth of r²SCAN's 1s level, for the metals too. A shift with the hole comes from the cost in total energy of taking an electron from one atom's O 1s, In 3d, Ga 2p or Zn 2p shell and out of the cell, while the valence electrons relax, without spin, and the atoms and the other core electrons are held. That cost less the 1s level's depth is set against its mean over eight O, or two atoms of that metal, drawn at random from the perfect cell, and the difference is added to the initial-state shift. A defect's cell is aligned with the perfect one on the levels of the half of the atoms that lie furthest from the defect. The atoms described are any hydroxyl's O, the nearest metal to any H on metal and, where electrons are trapped, the nearby metal or pair of metals whose spheres gain most s electrons in r²SCAN. Beside an H, those must also match the metals that hold the electrons in our DFT code. If that leaves no O or no metal, the most changed one is added, which is that within 4 Å whose 1s level the defect moves most, up or down. In, Ga and Zn count as bonded to O within 2.65, 2.35 and 2.5 Å, and to H within 2.45, 2.2 and 2.25, and H to O within 1.3.", "film's_making": "The film is modelled by 7 cubic, periodic and stoichiometric cells of 180 atoms, with no surface and no hydrogen of their own. A learned potential cooled each from a melt, at 30 K/ps from 1,900 to 700 K, at no pressure. Most compositions were cooled more slowly, but those like this one then tend to crystallise. 5 more of this film's cells were dropped for beginning to crystallise. r²SCAN relaxed the cells to zero pressure, though a cube keeps a shear stress of about 1 GPa, and aged them: it put a vacancy (neutral, and +2) or a proton at each O, or a hydride beside each metal atom, relaxed, undid that and relaxed again, and kept any form that was over 0.04 eV lower with no O–O or metal–metal bond. A wider search can still find lower ones. A sputtered or ALD film isn't made so, and its structure may differ.", "known_errors": "An initial-state shift can have the wrong sign beside a defect: in our first 450 or so defects, r²SCAN's hole added 0.4 to 1.0 eV at a hydroxyl, and took 0.3 to 1.0 eV from a metal with trapped electrons, 0.2 ± 0.1 from a hydride's metal and 0.1 ± 0.2 from an O beside a vacancy. Beside a charged defect that was alone, with no free carriers, the shifts would be roughly 0.2 eV higher for each positive charge and lower for each negative one, which can be 100% of them, and that isn't added. The few drawn atoms leave the zero of the shifts with a hole unsure by about 0.04 eV, or 8% of a shift of 0.5 eV. In five defects' cells, a cutoff of 600 eV or four k-points moved r²SCAN's shifts by at most 0.01 eV, or 2% of their mean size. Between gases, such shifts were within about 5% of those of PySCF with all electrons, though each metal had only two or three gases. No larger cell was tried, and no second code has repeated a film.", "lab_check": "Against hydroxyls' measured O 1s shifts in eight crystalline hydroxides and oxyhydroxides, r²SCAN's were 14% (0.16 eV) off on average, mostly too small, which passes our bar of 25%. LAK's and HSE06's were 12% off. In amorphous InGaZnO₄, ZnGa₂O₄ and ZnAl₂O₄, seven separations of O 1s from a metal's line, less the same in that metal's own oxide, were 92% (0.23 eV) off in r²SCAN, which misses that bar, though the sources themselves scatter by 0.1 to 0.3 eV. The shifts of metal–metal bonds in GaSe and InSe had the right sign and were 33% too small, but are too few for a test. No shift at a vacancy or a hydride was checked.", "series": "XPS shifts: single H atoms in oxygen vacancies in amorphous In₂O₃", "cell": {"name": "cell 7, site 91", "atoms_with_no_defect": "In72 O108", "side_Å": 13.59, "film's_density_g/cm³": 6.77}, "charge": "+1", "hydrogen_is": "H on metal", "metals_about_the_vacant_site_in_the_perfect_film": "In4", "atoms_within_4_Å_of_the_defect_or_described_below,_by_their_numbers_in_this_cell,_xyz_in_Å": "the vacant site: -0.58 -0.10 0.02; H 179: 0.00 0.00 0.00; In 37: 0.31 -0.41 1.83; In 9: 0.15 1.21 -1.49; In 6: -0.64 -2.13 -0.82; O 103: -0.60 -0.73 -2.43; O 111: -1.63 0.53 2.27; O 162: -2.76 -1.31 -0.70; O 154: 0.03 -2.48 1.12; In 10: -3.31 -0.02 1.13; O 101: 0.24 2.98 -0.42; O 77: 2.27 0.83 -1.87; O 89: -1.96 1.72 -2.02; O 104: 0.79 1.63 2.51; O 177: 2.42 -1.03 1.81; O 107: 1.56 -2.51 -1.24; In 49: -2.68 -0.18 -2.74; O 109: 3.12 1.49 0.97; O 82: -2.93 -1.72 2.24; In 52: 1.59 3.08 1.12; In 4: 2.88 -1.14 -2.12; In 46: 2.21 -3.09 0.78; O 105: -4.36 1.15 -0.20", "atoms": [{"line": "O 1s of atom 103", "is": "the most changed O within 4 Å", "neighbours_(and_how_many_O_each_metal_has)": "In at 2.13 Å (5 O), In at 2.16 Å (5 O), In at 2.18 Å (6 O), In at 2.28 Å (5 O)", "from_the_defect_Å": 2.53, "in_the_perfect_film": "In at 2.13 Å (6 O), In at 2.15 Å (6 O), In at 2.21 Å (6 O), In at 2.46 Å (6 O)", "moved_from_there_Å": 0.3, "initial-state_shift_in_r²SCAN_eV": 0.37, "of_which_the_change_from_the_perfect_film_eV": 0.33, "shift_with_the_hole_eV": {"r²SCAN": 0.31, "LAK": 0.32, "HSE06": 0.32}}, {"line": "In 3d of atom 37", "is": "the nearest metal to an H on metal", "neighbours": "O at 2.16, 2.20, 2.20, 2.20 and 2.21 Å; H at 1.90 Å; nearest metal In at 3.10 Å", "from_the_defect_Å": 1.9, "in_the_perfect_film": "O at 2.12, 2.14, 2.21, 2.23, 2.23 and 2.31 Å; nearest metal In at 3.09 Å", "moved_from_there_Å": 0.1, "initial-state_shift_in_r²SCAN_eV": 0.32, "of_which_the_change_from_the_perfect_film_eV": 0.04, "shift_with_the_hole_eV": {"r²SCAN": 0.13, "LAK": 0.14, "HSE06": 0.11}}], "other_atoms_within_4_Å": {"columns": "the atom (and its neighbours), its distance from the defect in Å, its initial-state shift in r²SCAN, and the change in that from the perfect film, in eV", "rows": ["In 9 (5 O and 1 H, was 6 O) 1.92 0.10 0.31", "In 6 (5 O and 1 H, was 6 O) 2.20 0.63 0.38", "O 111 (In3, was In4) 2.56 -0.07 -0.15", "O 162 (In4) 2.60 0.47 0.19", "O 154 (In4) 2.69 0.39 0.24", "In 10 (5 O) 2.95 0.40 0.09", "O 101 (In3) 3.02 -0.13 0.11", "O 77 (In3) 3.05 -0.24 -0.06", "O 89 (In4) 3.06 -0.13 0.05", "O 104 (In4) 3.10 0.21 -0.01", "O 177 (In4) 3.19 -0.16 -0.02", "O 107 (In4) 3.20 0.00 -0.12", "In 49 (6 O) 3.47 0.03 0.18", "O 109 (In4) 3.59 -0.40 -0.03", "O 82 (In3) 3.61 -0.13 -0.02", "In 52 (5 O) 3.64 -0.08 0.01", "In 4 (5 O) 3.75 -0.18 0.03", "In 46 (6 O) 3.88 0.40 -0.03", "O 105 (In3) 3.99 -0.05 -0.06"]}, "initial-state_shifts_in_r²SCAN_of_the_cell's_107_O": {"mean_change_from_the_perfect_film_of_the_13_within_4_Å_eV": 0.04, "greatest_eV": {"here": 0.8, "at_the_same_sites_in_the_perfect_film": 0.82}, "number_over_+0.8_eV": {"here": 0, "at_the_same_sites_in_the_perfect_film": 1}}, "rough_addition_to_the_shifts_beside_the_defect_if_it_were_alone,_with_no_background_or_free_carriers,_as_a_point_charge_in_the_film's_calculated_static_permittivity_eV": 0.15, "mean_seconds_for_one_hole_on_16_vCPUs,_with_the_last_two_starting_from_r²SCAN's_orbitals": {"the start in PBEsol": 216, "r²SCAN": 310, "LAK": 456, "HSE06": 2117}, "run_times": ["r²SCAN ground state, with core levels and field gradients, in VASP, 2 runs (180 atoms): 506 to 526 s each on 16 vCPUs (Intel Xeon).", "single points with a core hole in r²SCAN, then LAK, then HSE06, in VASP, 2 runs (180 atoms): 2,614 to 3,587 s each on 16 vCPUs (AMD EPYC, Intel Xeon).", "LAK ground state, with core levels and field gradients, in VASP (180 atoms): 1,363 s on 16 vCPUs (AMD EPYC).", "HSE06 ground state, with core levels and field gradients, in VASP (180 atoms): 2,585 s on 16 vCPUs (Intel Xeon)."]}